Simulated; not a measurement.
{"material": "A free film of polar orthorhombic (Pca2₁) ZrO2 with (100) faces, 6 layers of cations thick, at its crystal's own lattice, with 2 × (HF taken up) on each face of the cell", "series": ["A free film of polar orthorhombic (Pca2₁) ZrO2 with (100) faces, 6 layers of cations thick, at its crystal's own lattice, with both faces ended alike. What changes is the ending.", "A free film of a compound in the phase polar orthorhombic (Pca2₁) with (100) faces, 6 layers of cations thick, at its crystal's own lattice, with 2 × (HF taken up) on each face of the cell. What changes is the compound.", "A free film of ZrO2 with faces that come from the fluorite cube's {100}, 6 layers of cations thick, at its crystal's own lattice, with 2 × (HF taken up) on each face of the cell. What changes is the phase and its face.", "A free film of polar orthorhombic (Pca2₁) ZrO2 with (100) faces, 6 layers of cations thick, at its crystal's own lattice, with n × (HF taken up) on each face of the cell. What changes is the number n."], "method": "Plane-wave PAW DFT in VASP 6.6.1, with static nuclei and a 600 eV cutoff, on a neutral periodic film of Zr12O24F4H4 with 14 Å of vacuum and a dipole correction. It was cut from the crystal's r²SCAN+rVV10 structure (indexed on a cell of 5.273, 5.062 and 5.085 Å at 90.0°, 90.0° and 90.0°), with a face of 5.062 × 5.085 Å at 90.0°. Energies are on a 2×2 k-mesh that is shifted off Γ. Levels are on a 2×2 one with Γ, which can miss a band's edge, and so are HSE06's energies, as differences from r²SCAN+rVV10's. One-shot HSE06 is HSE06's energy and levels on r²SCAN+rVV10's orbitals, without self-consistency. There is no vibrational energy, substrate or electrode. The learned potential PET-MAD, with an electrostatic term of ours, relaxed 483 arrangements of a face on 1 cut of the crystal, with the inside held, and then 48 whole films. With its steps, r²SCAN+rVV10 relaxed 3 structures, and this is the lowest that keeps the phase. The others ended +0.04 and +0.08 eV from it. No larger cell was searched, and no other phase unless the film fell into it. Every atom was free, with no symmetry. The other functionals' values are single points on that structure and on its crystal's. By our own marks, a film keeps its phase if at most a twentieth of its middle layers' bonds break, as few are new, and as vectors they lie within 0.35 Å of the crystal's on average. A bond that moves by over 1.2 Å counts as broken.", "known_errors": ["We have no measured energy for this sort of ending.", "The crystals' ionisation energies in HSE06, one-shot or self-consistent, against 9 from photoemission on oxides and GaN: 7% off on average (our mark is 10%), and 3 are too large in size; the changes between them are 71% off (mark 50%), and 24 of 27 go the right way. This missed our marks.", "A search with twice the effort, from another seed, found a lower form, by over 0.02 J/m², in 3 of 34 films with an ending or moved ions that keep their phase. The largest gain was 0.09 J/m², or 8% of their mean surface energy.", "The records give the forms so found, but a film with no such start may have missed as much.", "With hydrogen on the faces, the levels depend on which of several nearly tied arrangements is lowest. In 33 of our first 94 watered films with several forms, those within 0.1 eV of each other differed by over 0.5 eV in the vacuum's step, and by up to 1.9 eV, or 30% of an ionisation energy.", "In PBEsol, Quantum ESPRESSO's energies for each area differ from VASP's by 1.1% on average, in 82 of our bare films.", "On average over the 319 of our bare ZrO2 films that had both, one-shot HSE06 differs from self-consistent HSE06 by 0.2% in the energy for each area, +0.05 eV (+0.6%) in the ionisation energy and +0.12 eV (+2.4%) in the gap."], "doubts": ["Some of these results are doubtful; see the notes after them."], "thickness_at_the_crystal's_density_nm": 1.58, "r²SCAN+rVV10_phase": "Of the 42 bonds that its middle has as cut, it has broken 0, and it has made 0 new. As vectors they lie 0.01 Å from the crystal's. The coordination there is 6.8. So it keeps its phase.", "energies": {"about": "The film's energy over that of its crystal and the gases, for the area of its two faces, so it's their mean. The cell takes up 4 HF, as free molecules at 0 K.", "surface_energy_J_per_m2": {"r²SCAN+rVV10": -0.821, "r²SCAN": -0.909, "PBEsol": -0.803, "LDA": -1.037, "one-shot HSE06": -0.792, "HSE06": -0.797}, "the_compound's_usual_phase": "monoclinic (P2₁/c)", "the_film's_energy_over_that_phase's_crystal_and_the_gases_meV_per_cation": {"r²SCAN+rVV10": -185.0, "r²SCAN": -193.3, "PBEsol": -162.7, "LDA": -237.5, "one-shot HSE06": -149.6, "HSE06": -150.6}, "its_own_crystal's_part_of_that_meV_per_cation": {"r²SCAN+rVV10": 34.8, "r²SCAN": 50.0, "PBEsol": 52.3, "LDA": 40.1, "one-shot HSE06": 62.4, "HSE06": 62.7}, "coverage": "7.77 × (HF taken up) per nm²", "energy_of_the_change_from_the_bare_film_eV": {"for": "each (HF taken up)", "r²SCAN+rVV10": -2.078, "r²SCAN": -1.939, "PBEsol": -1.815, "LDA": -2.228, "one-shot HSE06": -1.738, "HSE06": -1.743, "methods_agree_on_the_sign": "yes"}}, "r²SCAN+rVV10_stress": {"about": "The film's stress beyond its crystal's, as the mean of its two faces. It's positive where a face would shrink, and x is along the cell's first axis.", "surface_stress_N_per_m": {"xx": 0.07, "yy": -1.66, "xy": 0.56}}, "r²SCAN+rVV10_polarisation": {"cations'_mean_shift_against_the_anions_along_x_y_and_the_normal_A": {"in_the_crystal": [0.0, -0.289, 0.0], "in_the_film's_middle": [0.001, -0.291, 0.0]}, "about_that_shift": "The film's is the crystal's, plus the mean change in each middle cation's offset from the centre of the 8 anions that are its nearest in the unstrained crystal.", "that_shift_in_the_middle_along_the_crystal's_as_percent_of_it": 101}, "levels_eV": {"the_top's_vacuum_over_the_bottom's": {"r²SCAN+rVV10": 0.0, "r²SCAN": 0.0, "PBEsol": 0.0, "LDA": 0.0, "HSE06": 0.0}, "about_the_edges": "Against the vacuum beside each face. The film's own edges are its last filled and first empty levels, wherever in the film they lie. The crystal's edges are those of the bulk, placed by the mean potential at the middle layers' cations, so they leave out surface states and confinement.", "the_film's_own_edges": {"r²SCAN+rVV10": {"top": {"ionisation_energy": 7.71, "electron_affinity": 3.23}, "bottom": {"ionisation_energy": 7.71, "electron_affinity": 3.23}, "gap": 4.48}, "one-shot HSE06": {"top": {"ionisation_energy": 8.47, "electron_affinity": 2.77}, "bottom": {"ionisation_energy": 8.47, "electron_affinity": 2.77}, "gap": 5.7}, "HSE06": {"top": {"ionisation_energy": 8.53, "electron_affinity": 2.91}, "bottom": {"ionisation_energy": 8.52, "electron_affinity": 2.91}, "gap": 5.61}}, "the_crystal's_edges": {"r²SCAN+rVV10": {"top": {"ionisation_energy": 7.61, "electron_affinity": 3.23}, "bottom": {"ionisation_energy": 7.61, "electron_affinity": 3.23}, "gap": 4.38}, "one-shot HSE06": {"top": {"ionisation_energy": 8.36, "electron_affinity": 2.75}, "bottom": {"ionisation_energy": 8.36, "electron_affinity": 2.75}, "gap": 5.61}, "HSE06": {"top": {"ionisation_energy": 8.42, "electron_affinity": 2.91}, "bottom": {"ionisation_energy": 8.42, "electron_affinity": 2.91}, "gap": 5.51}}, "change_in_the_crystal's_ionisation_energy_from_the_bare_film_as_the_faces'_mean": {"r²SCAN+rVV10": -0.17, "one-shot HSE06": -0.17, "HSE06": -0.12, "methods_agree_on_the_sign": "yes"}}, "r²SCAN+rVV10_structure": {"about": "Coordinations are Hoppe's effective ones, with their weighted bond lengths. An anion's charge is Bader's, with its hydrogens'. A face's anions are those down to 1.2 Å under its outer layer of cations.", "space_group_within_0.05_A": "Pc", "its_cut_leaves_two_like_faces": true, "the_crystal": {"coordination": 6.8, "bond_A": 2.148, "bader_charge_e": 2.68, "anions": ["4 O on 3 cations at 2.12 Å, -1.33 e", "4 O on 4 cations at 2.19 Å, -1.35 e"]}, "layers_of_cations_from_the_top": {"coordination": [6.7, 6.8, 6.8, 6.8, 6.8, 6.7], "bond_A": [2.123, 2.149, 2.149, 2.149, 2.149, 2.123], "bader_charge_e": [2.73, 2.68, 2.68, 2.68, 2.68, 2.73]}, "spacings_between_them_A": [2.646, 2.636, 2.636, 2.636, 2.646], "their_changes_from_the_crystal's_percent": [0.4, 0.0, 0.0, 0.0, 0.4], "each_face's_anions_and_any_foreign_ones_inside": {"top": ["1 F on 1 cation at 1.98 Å, -0.74 e", "1 F on 2 cations at 2.14 Å, -0.78 e", "1 O on 3 cations at 2.14 Å, -1.34 e", "2 OH on 2 cations at 2.13 Å, -0.64 e"], "bottom": ["1 F on 1 cation at 1.98 Å, -0.74 e", "1 F on 2 cations at 2.14 Å, -0.78 e", "1 O on 3 cations at 2.14 Å, -1.34 e", "2 OH on 2 cations at 2.13 Å, -0.64 e"]}, "cell_A": [[5.062, 0.0, 0.0], [0.0, 5.085, 0.0], [0.0, 0.0, 31.1]], "fractional_positions": {"H": "0.4367 0.8746 0.7748; 0.7334 0.3639 0.7650; 0.7332 0.8625 0.2351; 0.4363 0.3733 0.2252", "F": "0.0635 0.2018 0.7736; 0.0898 0.6334 0.7307; 0.0894 0.1320 0.2692; 0.0628 0.6996 0.2265", "O": "0.5052 0.9663 0.7502; 0.6018 0.4674 0.7496; 0.9359 0.1093 0.6902; 0.4470 0.5006 0.6712; 0.4677 0.0000 0.6669; 0.9242 0.6098 0.6491; 0.0700 0.1097 0.6048; 0.5396 0.4970 0.5874; 0.5376 0.9970 0.5819; 0.0713 0.6095 0.5648; 0.9288 0.1094 0.5200; 0.4610 0.4969 0.5028; 0.4610 0.9969 0.4972; 0.9287 0.6093 0.4800; 0.0712 0.1092 0.4352; 0.5375 0.4966 0.4180; 0.5395 0.9967 0.4126; 0.0698 0.6092 0.3952; 0.9240 0.1091 0.3509; 0.4675 0.4992 0.3331; 0.4468 0.9999 0.3288; 0.9357 0.6084 0.3098; 0.6015 0.9662 0.2504; 0.5049 0.4651 0.2498", "Zr": "0.2716 0.2494 0.7200; 0.7259 0.7484 0.7044; 0.7339 0.2476 0.6326; 0.2673 0.7468 0.6216; 0.2672 0.2461 0.5477; 0.7325 0.7458 0.5371; 0.7324 0.2457 0.4629; 0.2672 0.7458 0.4523; 0.2671 0.2462 0.3784; 0.7337 0.7470 0.3674; 0.7257 0.2475 0.2956; 0.2714 0.7482 0.2800"}}, "notes_on_the_results": {"doubts": ["The bare film that its change counts from is only metastable, 0.03 J/m² over one that has left the phase, in r²SCAN+rVV10."]}, "run_times": ["a crystal's r²SCAN+rVV10 relaxation in VASP, with steps from PET-MAD, 2 runs (12 atoms): 274 to 1,361 s each on 16 vCPUs (AMD EPYC).", "a search of the faces with the learned potential PET-MAD, 5 runs (36 to 44 atoms): 157 to 219 s each on 16 vCPUs (AMD EPYC, Intel Xeon).", "a film's r²SCAN+rVV10 relaxation in VASP, with steps from PET-MAD, 5 runs (36 to 44 atoms): 444 to 1,897 s each on 16 vCPUs (AMD EPYC, Intel Xeon).", "relaxations with the learned potential PET-MAD, 3 runs (36 to 44 atoms): 22 to 49 s each on 8 vCPUs (AMD EPYC, Intel Xeon).", "a film's single points in VASP, in r²SCAN+rVV10, r²SCAN, PBEsol and the LDA, with Bader's charges by critic2, 2 runs (36 to 44 atoms): 513 to 920 s each on 16 vCPUs (AMD EPYC, Intel Xeon).", "a film's one-shot HSE06 single point in VASP, after one in r²SCAN+rVV10, 2 runs (36 to 44 atoms): 331 to 626 s each on 16 vCPUs (AMD EPYC).", "a film's HSE06 single point in VASP, after one in r²SCAN+rVV10, 2 runs (36 to 44 atoms): 2,186 to 3,732 s each on 32 vCPUs (Intel Xeon).", "a crystal's single points in VASP, in r²SCAN+rVV10, r²SCAN, PBEsol and the LDA, with Bader's charges by critic2 (12 atoms): 202 s on 8 vCPUs (AMD EPYC).", "a crystal's one-shot HSE06 single point in VASP, after one in r²SCAN+rVV10, 3 runs (12 atoms): 118 to 197 s each on 8 vCPUs (AMD EPYC).", "a crystal's HSE06 single point in VASP, after one in r²SCAN+rVV10 (12 atoms): 620 s on 16 vCPUs (AMD EPYC).", "a crystal's single points in VASP, in r²SCAN+rVV10, r²SCAN, PBEsol and the LDA, with Bader's charges by critic2, 2 runs (12 atoms): 179 to 240 s each on 16 vCPUs (AMD EPYC).", "a crystal's HSE06 single point in VASP, after one in r²SCAN+rVV10, 2 runs (12 atoms): 1,148 to 1,197 s each on 32 vCPUs (AMD EPYC).", "a molecule's r²SCAN+rVV10 relaxation in VASP, and its single points in the other functionals (2 atoms): 496 s on 16 vCPUs (AMD EPYC)."]}